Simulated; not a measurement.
{"formula": "ScVO4", "space_group": "Cmcm", "property": "point defect", "of": {"defect": "Mg on Sc's site"}, "method": {"name": "DD-RSH-CAM supercell at one k-point, with the atoms held where r²SCAN left them after a search in PBEsol, and corrected for its size", "program": "VASP 6.6.1, with our DFT code for the band gap and the permittivities, and pydefect 0.10.1 for the correction", "known_error": "Four deep acceptors' levels were 0.4 to 1.2 eV deeper than measured."}, "notes": ["Charges from +1 to −1 were calculated, in a supercell of 72 atoms whose images lie 9.5 Å apart. There, at one mean-value k-point, away from Γ, VASP relaxed ten defect structures with PBEsol, and then, with r²SCAN, the best at each charge that the defect held. A relaxation stops, often at its first step in the second functional, once it is predicted to gain under 4 meV more in the first or 8 meV in the second, and that gain is counted. One that runs out of steps may have up to 50 meV left. The size correction (after Kumagai and Oba) uses a static permittivity of 12.6 to 14.8 by axis.", "VASP then ran DD-RSH-CAM on three of the defect's structures and on the perfect cell, with the atoms held. Those are the states that were stable in r²SCAN or might become so, and the hybrid hasn't tested any other charge. The valence-band top is the perfect cell's highest level, moved by r²SCAN's step from its k-point to the true top, and the gap of 6.3 eV is DD-RSH-CAM's by our DFT code. DD-RSH-CAM's share of exact exchange falls from 100% at short range to 24% at long range, which is the inverse of the crystal's electronic permittivity, and is half way between at 0.4 Å. Where a band edge is made of d levels whose shell isn't full, DD-RSH-CAM's gap can be far too wide: by 1 to 3 eV in the monoxides from MnO to NiO (Liu et al., 2020, J. Phys.: Condens. Matter 32, 015502). In our tests it is 0.7 eV too wide in TiO₂, whose shell is empty, and in LiCoO₂, whose cobalt has no moment, it is 6.5 eV where HSE06 gives 4.2.", "This Mg has no valence electron left to give once the defect's charge is −1, so at +1 the further holes are on the host's atoms. Only the nearest neighbours are listed, so longer bonds may be left out.", "The remaining notes are on the crystal's structure and ground state.", "In our tests on thirteen oxides of pentavalent V, the gap in r²SCAN was from 13% narrower than the measured one to 30% wider, and more often wider."], "caution": "Some of these results are doubtful; see the notes after them.", "structure": {"cell": {"a": 5.682, "b": 8.43, "c": 6.518}, "sites": [["Sc", "4a", 0, 0, 0], ["V", "4c", 0, 0.3599, 0.25], ["O", "8f", 0, 0.2449, 0.0433], ["O", "8g", 0.24, 0.9752, 0.25]], "relaxed_in": "r²SCAN", "starting_structure": "a calculated one from the Open Quantum Materials Database"}, "values": {"host_band_gap_eV": 6.25, "stable_charges": [1, 0, -1], "transition_levels": [{"charges": "+1/0", "above_valence_band_eV": 1.24, "below_conduction_band_eV": 5.02}, {"charges": "0/-1", "above_valence_band_eV": 1.97, "below_conduction_band_eV": 4.28}]}, "ground_state": {"method": "r²SCAN", "program": "our DFT code", "energy_above_hull_meV_per_atom": 13, "magnetic_order": "none"}, "notes_on_the_results": {"notes": ["As the Fermi level rises through the gap, the defect's charge goes from +1 to 0, then −1. (+1/0) lies 1.24 eV above the valence-band top and 5.02 eV below the conduction-band bottom. (0/−1) lies 1.97 eV above the valence-band top and 4.28 eV below the conduction-band bottom.", "Counting from the valence-band top, the study from r²SCAN's energies, in HSE06's gap of 4.6 eV, has (+1/0) unsettled at 0.29 eV; (0/−1) at 0.92 eV. That puts (0/−1) 3.71 eV below HSE06's conduction-band bottom. That study's energy at a charge of 0 isn't plain r²SCAN's, whose self-interaction tends to spread a carrier. The trapped hole's energy is taken from its orbital, as calculated in the same structure without that carrier.", "At a charge of −1, it has 6 O at 2.06 to 2.16 Å, where Sc had 6 O at 2.08 to 2.14 Å. At a charge of 0, with one unpaired electron and 70% of the atoms' spin on one O, it has 6 O at 2.01 to 2.16 Å, where Sc had 6 O at 2.08 to 2.14 Å. At a charge of +1, it has 5 O at 1.96 to 2.24 Å, where Sc had 6 O at 2.08 to 2.14 Å (of which 1 O is now 2.39 Å away), and lies 0.4 Å off the site, and one O atom has moved 1.3 Å off its site, and two O have formed a bond of 1.48 Å.", "At a charge of 0, DD-RSH-CAM leaves a force of 2.4 eV/Å, net of any in the perfect cell, on an atom, so that state might gain up to some tenths of an eV by relaxing. With self-interaction taken out, the study in r²SCAN traps a hole 0.92 eV from the valence-band top, at a charge of 0. Methods can differ by half an eV or more on such a carrier, even on one structure.", "In the study in r²SCAN, the last hole at a charge of +1 is bound hardly more deeply, if at all, than one that traps itself in the perfect crystal, which gains 0.45 eV with its self-interaction avoided. So it may belong or pass to the host, and that charge may not be stable.", "The remaining notes are on the crystal's structure and ground state.", "The crystal lies 13 meV per atom above another structure of this formula, a measured one (COD 4501809) in space group I4_1/amd."]}, "run_times": {"this_property": ["Our DFT code, r²SCAN DFPT permittivity and Born charges with their ground state (12 atoms, 60 k-points, further k-points of its own for the field's response): 11 s on 16 vCPUs (AMD EPYC).", "Our DFT code, RPA@r²SCAN dielectric matrix at one q-point with its ground state (12 atoms, 4 k-points, 651 empty bands, 150 eV screening cutoff): 9 s on 16 vCPUs (AMD EPYC).", "Our DFT code, DD-RSH-CAM single point (12 atoms, 45 k-points): 33 s on 16 vCPUs (AMD EPYC).", "Our DFT code, DD-RSH-CAM's screened stand-in single point with band energies (12 atoms, 45 k-points, bands at 5 k-points): 49 s on 16 vCPUs (AMD EPYC).", "Our DFT code, r²SCAN single point (12 atoms, 60 k-points): 7 s on 4 vCPUs (AMD EPYC).", "Our DFT code, HSE06 single point with band energies (12 atoms, 45 k-points, bands at 5 k-points): 53 s on 16 vCPUs (AMD EPYC).", "Our DFT code, r²SCAN single point with band energies (12 atoms, 180 k-points, bands at 4 k-points): 8 s on 4 vCPUs (AMD EPYC).", "Our DFT code, r²SCAN DFPT Γ-point phonons, permittivity and Born charges with their ground state (12 atoms, 60 k-points, further k-points of its own for the field's response): 19 s on 16 vCPUs (AMD EPYC).", "pydefect, finite-size charge corrections, 18 runs: 2 to 4 s each on 4 vCPUs, summing to 48 s.", "Its runs, timed or not, include those on the perfect crystal, and the semilocal search for the defect's structures."]}}